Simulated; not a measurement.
{"formula": "La6SbAs3P2", "space_group": "C2/m", "property": "band gap", "method": {"name": "HSE06, without phonons or spin–orbit coupling, but for the values that name the coupling", "program": "dft", "known_error": "In our tests HSE06 closed several narrow gaps, of up to 0.3 eV, and an optical one of 0.75 eV. A zero can also be false where the real crystal has a lower symmetry."}, "caution": "The crystal's structure or ground state is in some doubt; see the notes after the results.", "structure": {"cell": {"a": 19.084, "b": 4.376, "c": 8.775, "beta": 103.19}, "sites": [["La", "4i", 0.1687, 0, 0.5803], ["La", "4i", 0.1714, 0, 0.0903], ["La", "4i", 0.4979, 0, 0.7378], ["Sb", "2a", 0, 0, 0], ["As", "2c", 0, 0, 0.5], ["As", "4i", 0.3344, 0, 0.1684], ["P", "4i", 0.332, 0, 0.6643]], "relaxed_in": "r²SCAN+rVV10", "starting_structure": "a calculated one from the Alexandria database"}, "values": {"band_gap_eV": 0.0, "band_gap_with_spin_orbit_eV": 0.0}, "ground_state": {"method": "r²SCAN+rVV10", "program": "dft", "energy_above_hull_meV_per_atom": 25, "band_gap_eV": 0.0, "band_gap_with_spin_orbit_eV": 0.0, "magnetic_order": "none"}, "notes_on_the_results": {"notes": ["The valence and conduction bands overlap, by at least 0.18 eV.", "When HSE06 is made self-consistent with spin–orbit coupling, any gap is still under 0.05 eV.", "The remaining notes are on the crystal's structure and ground state.", "The ground state's bands, in r²SCAN+rVV10, touch or overlap only slightly, and that functional can close a real gap."]}, "run_times": {"this_property": ["HSE06 single point with band energies (12 atoms, 36 k-points, bands at 3 k-points): 34 s on 16 vCPUs (AMD EPYC).", "HSE06+SOC single point with band energies (12 atoms, 36 k-points, bands at 1 k-point): 2.4 min on 32 vCPUs (AMD EPYC).", "Together these used 87 vCPU-minutes."]}}